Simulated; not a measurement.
{"formula": "KLiSiP2", "space_group": "C2/m", "property": "spin–orbit splittings at the band edges", "method": {"name": "r²SCAN with spin–orbit coupling", "program": "dft", "known_error": "In our tests on 11 semiconductors with no atom heavier than tellurium, r²SCAN's split-off energies were typically 5% under the measured ones (in Carrier and Wei, arXiv:cond-mat/0403409), while its gaps are usually too narrow, and its spin splittings have had only one test against measurement (Sakano et al., arXiv:1205.3005)."}, "notes": ["The bands, and so the gap, were made self-consistent with spin–orbit coupling, with no atom moved.", "The crystal has an inversion, which with time reversal keeps every level twofold, so no band's spins are split.", "Coordinates of k are in the reciprocal axes of the conventional cell."], "structure": {"cell": {"a": 12.873, "b": 3.761, "c": 9.256, "beta": 99.44}, "sites": [["K", "4i", 0.1476, 0, 0.1562], ["Li", "4i", 0.1925, 0, 0.5697], ["Si", "4i", 0.4435, 0, 0.3441], ["P", "4i", 0.1127, 0, 0.7961], ["P", "4i", 0.385, 0, 0.5635]], "relaxed_in": "r²SCAN", "starting_structure": "a calculated one from the Alexandria database"}, "values": {"r²SCAN_gap_without_the_coupling_eV": 0.71, "r²SCAN_gap_with_the_coupling_eV": 0.71, "valence_top_at": "zone-boundary point k = (1, 0, −0.5)", "conduction_bottom_at": "Γ", "valence_spin_splitting_meV": 0, "valence_spin_splitting_coefficient_α_eV_Å": 0, "conduction_spin_splitting_meV": 0, "conduction_spin_splitting_coefficient_α_eV_Å": 0}, "ground_state": {"method": "r²SCAN", "program": "dft", "energy_above_hull_meV_per_atom": 51, "magnetic_order": "none"}, "notes_on_the_results": {"notes": ["Without the coupling, neither edge is a threefold level that lies clear of the other bands, so no split-off energy is given.", "The remaining notes are on the crystal's structure and ground state.", "At its size, the gap in r²SCAN is typically 20 to 40% too narrow, by our tests, and can be under half the real one."]}, "run_times": {"this_property": ["r²SCAN+SOC single point with band energies (10 atoms, 80 k-points, with a search for the band edges over many further k-points): 14 s on 16 vCPUs (Intel Xeon)."]}}